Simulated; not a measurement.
{"formula": "AcGeSbO6", "space_group": "P-31c", "property": "electric field gradients and quadrupole couplings", "method": {"name": "r²SCAN", "program": "dft", "known_error": "In our tests on 74 crystals, 83 quadrupole couplings of various elements lay typically 10% from the measured ones, and within 25% four times in five, though small ones can be far off."}, "notes": ["The gradients are for atoms at rest. Vzz is the tensor's principal value of largest size. A coupling is the size of eQVzz/h, for the isotope's tabulated quadrupole moment Q (Stone, IAEA, INDC(NDS)-0833, 2021).", "Spin–orbit coupling is left out, which can move the gradients at and beside Sb. In our tests it moved some heavy elements' by next to nothing, and Bi's in Bi₂Se₃ by over half.", "We haven't compared a gradient at Ac with measurement, so the known error doesn't cover it.", "The remaining notes are on the crystal's structure and ground state.", "The gap in r²SCAN is typically 20 to 30% too narrow, by our tests."], "caution": "Some of these results are doubtful; see the notes after them.", "values": {"sites": {"Ac": {"Vzz_1e21_V_per_m2": -29.8, "asymmetry": 0.0}, "Ge": {"Vzz_1e21_V_per_m2": 0.62, "asymmetry": 0.0, "isotope": "73Ge", "quadrupole_coupling_size_MHz": 2.92, "highest_NQR_line_MHz": 0.487}, "Sb": {"Vzz_1e21_V_per_m2": 3.2, "asymmetry": 0.0, "Vzz_axis": "along c", "isotope": "121Sb", "quadrupole_coupling_size_MHz": 42.1, "highest_NQR_line_MHz": 12.6}, "O": {"Vzz_1e21_V_per_m2": -7.36, "asymmetry": 0.93, "isotope": "17O", "quadrupole_coupling_size_MHz": 4.55, "highest_NQR_line_MHz": 1.22}}}, "structure": {"cell": {"a": 5.156, "c": 10.843}, "sites": [["Ac", "2b", 0, 0, 0], ["Ge", "2c", "1/3", "2/3", 0.25], ["Sb", "2d", "2/3", "1/3", 0.25], ["O", "12i", 0.0115, 0.3864, 0.1492]], "relaxed_in": "r²SCAN", "starting_structure": "a calculated one from the Alexandria database"}, "ground_state": {"method": "r²SCAN", "program": "dft", "energy_above_hull_meV_per_atom": 0, "magnetic_order": "none"}, "notes_on_the_results": {"notes": ["By Löwdin's projections, Sb's p orbital along the axis of Vzz holds 0.58 electrons, and the two across it 0.58 each on average. These counts move charge from anions to cations, so they compare only between sites with like neighbours, and to about 0.03 electron. In our tests an imbalance of under 0.2 electron followed the gradient poorly.", "Where the asymmetry is near 1, Vzz's sign and axis say little."]}, "run_times": {"this_property": ["r²SCAN single point with electric field gradients (18 atoms, 196 k-points): 29 s on 4 vCPUs (Intel Xeon).", "r²SCAN single point (18 atoms, 196 k-points): 43 s on 4 vCPUs (Intel Xeon).", "Together these used 4.8 vCPU-minutes."]}}